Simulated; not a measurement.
{"formula": "TaNbRh2Sn2", "space_group": "Pm", "property": "orbital make-up of the electronic states", "method": {"name": "r²SCAN, with Löwdin's projections of the states", "program": "our DFT code", "known_error": "In our tests on 61 crystals, our DFT code and VASP agreed within 0.05 eV on a centre and 1 point on a share nine times in ten, but another choice of orbitals often changes a share by 10 to 60% of itself, and typically moves a centre by 0.1 eV, or by 0.3 for an early metal's d and 0.7 for a metal's p."}, "notes": ["Our DFT code projects the states on free atoms' orbitals, made orthogonal by Löwdin's method, and our own script averages over energy, so counts and shares are approximate.", "A shell's centre is the mean energy of the middle 80% of its filled states, over all its element's atoms, and its marks are the means around their 10% and 90% points. Its count includes its share of the bonds, so a formally empty shell has one too.", "Energies are from the valence-band top, and states are counted down to −12 eV, or −17 for Ta 5d, Nb 4d, Sn 5s and Sn 5p. A shell may have gaps between its marks, so its centre is a mean and needn't be a level. Weight in a distant band can pull a mark far out, and the centre too.", "The shares of the highest filled and the lowest empty state are means over any states that are degenerate with them. Those within 0.3 eV can differ, since a flatter band nearby can outweigh that state.", "The rest of the states lies in shells that aren't named, such as most elements' outer s, or in no orbital, as between the atoms. Most metals' empty p shells aren't projected on, so their neighbours' counts and shares take in part of that weight.", "These states are calculated without spin–orbit coupling, which would split Sn 5p and Ta 5d.", "The remaining notes are on the crystal's structure and ground state.", "In an intermetallic compound, boride, carbide or silicide of a transition metal, the gap in r²SCAN can be too wide as well as too narrow."], "values": {"filled_shells": {"Ta 5d": {"electrons_per_atom": 3.8, "centre_eV": -1.85, "lower_mark_eV": -4.9, "upper_mark_eV": -0.2}, "Nb 4d": {"electrons_per_atom": 4.1, "centre_eV": -1.76, "lower_mark_eV": -4.7, "upper_mark_eV": -0.3}, "Rh 4d": {"electrons_per_atom": 8.3, "centre_eV": -2.81, "lower_mark_eV": -4.2, "upper_mark_eV": -1.3}, "Sn 5s": {"electrons_per_atom": 1.3, "centre_eV": -7.53, "lower_mark_eV": -8.6, "upper_mark_eV": -3.2}, "Sn 5p": {"electrons_per_atom": 2.9, "centre_eV": -2.5, "lower_mark_eV": -4.6, "upper_mark_eV": -0.3}}, "shares_within_0.3_eV_of_the_valence_band_top_percent": {"Ta 5d": 27, "Nb 4d": 25, "Sn 5p": 24, "Rh 4d": 20, "the rest": 4}, "shares_within_0.3_eV_of_the_conduction_band_bottom_percent": {"Nb 4d": 58, "Ta 5d": 32, "Sn 5p": 5, "Rh 4d": 3, "the rest": 2}, "shares_of_the_highest_filled_state_percent": {"Sn 5p": 64, "Rh 4d": 27, "Nb 4d": 3, "Ta 5d": 1, "the rest": 5}, "shares_of_the_lowest_empty_state_percent": {"Nb 4d": 69, "Ta 5d": 29, "the rest": 1}}, "structure": {"cell": {"a": 8.712, "b": 4.356, "c": 13.07, "beta": 109.47}, "sites": [["Ta", "1a", 0, 0, 0], ["Ta", "1a", 0.2499, 0, 0.4999], ["Ta", "1a", 0.5001, 0, 0.0001], ["Ta", "1b", 0.125, 0.5, 0.7499], ["Nb", "1a", 0.7501, 0, 0.5002], ["Nb", "1b", 0.375, 0.5, 0.2501], ["Nb", "1b", 0.6252, 0.5, 0.7502], ["Nb", "1b", 0.8751, 0.5, 0.25], ["Rh", "1a", 0.1876, 0, 0.875], ["Rh", "1a", 0.4368, 0, 0.3755], ["Rh", "1a", 0.6879, 0, 0.8758], ["Rh", "1a", 0.9386, 0, 0.3754], ["Rh", "1b", 0.0622, 0.5, 0.1242], ["Rh", "1b", 0.3115, 0.5, 0.6248], ["Rh", "1b", 0.562, 0.5, 0.1242], ["Rh", "1b", 0.8138, 0.5, 0.6256], ["Sn", "1a", 0.1249, 0, 0.2497], ["Sn", "1a", 0.3751, 0, 0.75], ["Sn", "1a", 0.625, 0, 0.25], ["Sn", "1a", 0.8752, 0, 0.7504], ["Sn", "1b", 0.2499, 0.5, 0.9997], ["Sn", "1b", 0.5002, 0.5, 0.5004], ["Sn", "1b", 0.75, 0.5, 1.0001], ["Sn", "1b", 1.0001, 0.5, 0.5001]], "relaxed_in": "r²SCAN", "starting_structure": "a calculated one from the Open Quantum Materials Database"}, "ground_state": {"method": "r²SCAN", "program": "our DFT code", "energy_above_hull_meV_per_atom": 0, "magnetic_order": "none"}, "run_times": {"this_property": ["Our DFT code, r²SCAN single point with density of states (24 atoms, 54 k-points, 455-point k-mesh for the density of states): 3.7 min on 16 vCPUs (AMD EPYC)."]}}